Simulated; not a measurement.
{"formula": "PdS", "space_group": "P4_2/m", "property": "relaxed structure and ground state", "method": {"name": "BEEF-vdW", "program": "VASP 6.6.1", "in_general": "The crystal is relaxed with density functional theory in VASP, a plane-wave PAW code, using BEEF-vdW, a nonlocal van der Waals functional that was trained on molecules, solids and surfaces, with spin. DFT starts from a learned potential's guess (PET-MAD or PET-OMat) where that lies near the starting structure, and from the starting structure too where the guess goes far. A few collinear magnetic orders are tried wherever a moment survives, and the relaxation keeps the starting symmetry unless such an order lowers it. All this is at 0 K, for perfectly ordered crystals, without zero-point energy, spin–orbit coupling or a Hubbard U. VASP gives the energies, forces and stresses, and our own optimiser moves the atoms and the cell, with the stress corrected for the finite cutoff."}, "structure": {"cell": {"a": 6.572, "c": 6.713}, "sites": [["Pd", "2c", 0, 0.5, 0], ["Pd", "2e", 0, 0, 0.25], ["Pd", "4j", 0.468, 0.2569, 0], ["S", "8k", 0.1928, 0.3078, 0.2282]], "relaxed_in": "BEEF-vdW", "starting_structure": "a measured one from the Crystallography Open Database", "before_relaxation": {"space_group": "P4_2/m", "cell": {"a": 6.429, "c": 6.611}, "sites": [["Pd", "2c", 0, 0.5, 0], ["Pd", "2e", 0, 0, 0.25], ["Pd", "4j", 0.4678, 0.2571, 0], ["S", "8k", 0.1936, 0.3075, 0.229]]}}, "values": {"volume_Å3_per_atom": 18.12, "density_g_per_cm3": 6.34, "formation_energy_eV_per_atom": -0.336, "band_gap_eV": 0.0, "magnetic_order": "none"}, "measured": ["Measured at an unlisted temperature: a = 6.429 Å and c = 6.611 Å (Brese et al., Acta Crystallographica C, 1985; COD 9013399). The relaxed volume is 6.1% larger. In the measured cell, the relaxed fractional coordinates put every atom within 0.01 Å of its measured place."], "notes_on_the_results": {"notes": ["Relaxed PdS: space group P4_2/m, 16 atoms in the primitive cell, 18.12 Å³ per atom, 6.34 g/cm³", "Neighbours: Pd1 has 4 S at 2.36 Å [PdS₄ square, angles 81 to 99°]. Pd2 has 4 S at 2.39 Å [PdS₄ square]. Pd3 has 4 S (2 at 2.38 and 2 at 2.39 Å) [PdS₄ square, angles 80 to 100°]. S has 4 Pd (1 at 2.36, 1 at 2.38 and 2 at 2.39 Å). The shortest Pd–Pd distance is 3.22 Å.", "Formation energy: −0.336 eV per atom, from fcc Pd (space group Fm-3m, ferromagnetic in BEEF-vdW, unlike the real metal) and orthorhombic S₈ (space group Fddd).", "Magnetism: no moments. No lower state came from starting with parallel spins.", "Band gap (BEEF-vdW): none, or under 0.05 eV, as the valence and conduction bands touch or nearly do. They are at most 0.03 eV apart, and the search goes no further. The density of states at the Fermi level, averaged over about 0.1 eV, is 0.03 per eV per atom."]}, "run_times": {"this_calculation": ["VASP, BEEF-vdW single point, 4 runs (16 atoms): from 37 s (3×3×3 k-mesh, spin-polarised, light settings) to 2.1 min (96 k-points, spin-polarised, light settings) on 32 vCPUs, summing to 5.5 min.", "The learned potential PET-OMat, finite-difference Hessian to precondition DFT's relaxation (16 atoms): 9 s on 4 vCPUs (Intel Xeon).", "VASP, BEEF-vdW relaxation (16 atoms, 96 k-points, 3 steps): 5.2 min on 32 vCPUs (AMD EPYC).", "VASP, BEEF-vdW single point with band energies (16 atoms, 144 k-points, bands at 298 k-points): 11 min on 32 vCPUs (AMD EPYC).", "Together these used 12 vCPU-hours."]}}